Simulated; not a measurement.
{"formula": "ZnInAlO4", "space_group": "Cmcm", "property": "point defect", "of": {"defect": "Sn on In's site"}, "method": {"name": "DD-RSH-CAM supercell at one k-point, with the atoms held where r²SCAN left them after a search in PBEsol, and corrected for its size", "program": "VASP 6.6.1, with our DFT code for the band gap and the permittivities, and pydefect 0.10.1 for the correction", "known_error": "Seventeen donors' levels were 0.19 eV from measured ones on average, but the six deeper than 0.1 eV were 0.4 off and the worst 1.7."}, "notes": ["Charges from +1 to −1 were calculated, in a supercell of 84 atoms whose images lie 9.7 Å apart. There, at one mean-value k-point, away from Γ, VASP relaxed eleven defect structures with PBEsol, and then, with r²SCAN, the best at each charge that the defect held. A relaxation stops, often at its first step in the second functional, once it is predicted to gain under 4 meV more in the first or 8 meV in the second, and that gain is counted. One that runs out of steps may have up to 50 meV left. The size correction (after Kumagai and Oba) uses a static permittivity of 8.0 to 18.5 by axis.", "Only the nearest neighbours are listed, so longer bonds may be left out.", "The remaining notes are on the crystal's structure and ground state.", "The gap of an oxide of Zn, Cd, In or tetravalent Sn in r²SCAN is often half the real one."], "caution": "Some of these results are doubtful; see the notes after them.", "values": {"host_band_gap_eV": 4.89, "stable_charges": [1, 0], "transition_levels": [{"charges": "+1/0", "above_valence_band_eV": 4.85, "below_conduction_band_eV": 0.03, "kind": "shallow donor"}]}, "structure": {"cell": {"a": 5.771, "b": 8.797, "c": 6.348}, "sites": [["Zn", "4c", 0, 0.3353, 0.25], ["In", "4a", 0, 0, 0], ["Al", "4c", 0, 0.6494, 0.25], ["O", "8f", 0, 0.2409, 0.5213], ["O", "8g", 0.2355, 0.5143, 0.25]], "relaxed_in": "r²SCAN", "starting_structure": "a calculated one from the Alexandria database"}, "ground_state": {"method": "r²SCAN", "program": "our DFT code", "energy_above_hull_meV_per_atom": 92, "magnetic_order": "none"}, "notes_on_the_results": {"notes": ["VASP then ran DD-RSH-CAM on three of the defect's structures and on the perfect cell, with the atoms held. Those are the states that were stable in r²SCAN or might become so, and the hybrid hasn't tested any other charge. The valence-band top is the perfect cell's highest level, moved by r²SCAN's step from its k-point to the true top, and the gap of 4.9 eV is DD-RSH-CAM's by our DFT code. DD-RSH-CAM's share of exact exchange falls from 100% at short range to 27% at long range, which is the inverse of the crystal's electronic permittivity, and is half way between at 0.3 Å.", "As the Fermi level rises through the gap, the defect's charge goes from +1 to 0. (+1/0) is shallow: no deeper state of its electron was found, and a hydrogen-like model with a calculated band mass of 0.29 free-electron masses binds it by roughly 0.034 eV. No negative state was found to be stable in the gap (though the crossing (+1/−1) lies only 0.19 eV inside the conduction band).", "Counting from the valence-band top, the study from r²SCAN's energies, in HSE06's gap of 3.3 eV, has (+1/0) shallow, about 0.034 eV from the conduction-band bottom by a hydrogen-like model.", "At a charge of +1, it has 6 O at 2.06 to 2.12 Å, where In had 6 O at 2.12 to 2.21 Å.", "In DD-RSH-CAM some of the charge is in a band at a charge of 0, so that state is left out.", "At a charge of −1 the extra electrons spread widely from each of the search's usual starting structures that settled in PBEsol, whose conduction band lies too low. So four distorted starting structures were relaxed again at a k-point where that band lies 0.95 eV higher. The lowest structure that kept those electrons localised was relaxed in r²SCAN at the usual k-point, and kept them there too.", "These further numbers aren't settled. A state at a charge of 0 isn't counted, since some of the charge is in a band. If it is counted, then by DD-RSH-CAM's own states, at +1, 0 and −1, (+1/0) lies 0.10 eV inside the conduction band. The energy of so spread an electron depends on the cell. At its one k-point, the perfect crystal's lowest empty level lies 0.87 eV above the conduction-band bottom, and the electron gains up to 0.49 eV by exchange with itself.", "A shallow level's depth isn't the hybrid's own, since the model takes its mass and permittivity from the study in r²SCAN. In our tests on nine oxides of Zn, Cd or main-group metals, DD-RSH-CAM's gap was always wider than the measured one, by 0.7 eV on average. So this gap may be too wide, and levels may lie nearer one edge or both than is given."]}, "run_times": {"this_property": ["Our DFT code, r²SCAN DFPT permittivity and Born charges with their ground state (14 atoms, 90 k-points, further k-points of its own for the field's response): 35 s on 4 vCPUs (AMD EPYC 9R45).", "Our DFT code, RPA@r²SCAN dielectric matrix at one q-point with its ground state (14 atoms, 4 k-points, 672 empty bands, 150 eV screening cutoff): 12 s on 16 vCPUs (AMD EPYC).", "Our DFT code, DD-RSH-CAM single point (14 atoms, 64 k-points): 33 s on 16 vCPUs (AMD EPYC).", "Our DFT code, r²SCAN single point (14 atoms, 60 k-points): 17 s on 4 vCPUs (Intel Xeon).", "Our DFT code, HSE06 single point (14 atoms, 64 k-points): 25 s on 16 vCPUs (AMD EPYC).", "Our DFT code, r²SCAN single point with band energies (14 atoms, 180 k-points, bands at 4 k-points): 10 s on 4 vCPUs (Intel Xeon 6975P-C).", "Our DFT code, r²SCAN DFPT Γ-point phonons, permittivity and Born charges with their ground state (14 atoms, 90 k-points, further k-points of its own for the field's response): 3.3 min on 4 vCPUs (Intel Xeon Platinum 8375C).", "pydefect, finite-size charge corrections, 16 runs: 2 to 4 s each on 4 vCPUs (AMD EPYC), summing to 38 s.", "Its runs, timed or not, include those on the perfect crystal, and the semilocal search for the defect's structures."]}}